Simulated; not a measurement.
{"formula": "KSr2OsO5", "space_group": "Immm", "property": "orbital make-up of the electronic states", "method": {"name": "r²SCAN, with Löwdin's projections of the states", "program": "our DFT code", "known_error": "In our tests on 61 crystals, our DFT code and VASP agreed within 0.05 eV on a centre and 1 point on a share nine times in ten, but another choice of orbitals often changes a share by 10 to 60% of itself, and typically moves a centre by 0.1 eV, or by 0.3 for an early metal's d and 0.7 for a metal's p."}, "notes": ["Our DFT code projects the states on free atoms' orbitals, made orthogonal by Löwdin's method, and our own script averages over energy, so counts and shares are approximate.", "A shell's centre is the mean energy of the middle 80% of its filled states, over all its element's atoms, and its marks are the means around their 10% and 90% points. Its count includes its share of the bonds, so a formally empty shell has one too.", "What a shell has below the lowest energy that is counted, as in the 2s bands of N, O and F, is left out, so its count can be short.", "Energies are from the valence-band top, and states are counted down to −12 eV, or −17 for K 3p. A shell may have gaps between its marks, so its centre is a mean and needn't be a level. Weight in a distant band can pull a mark far out, and the centre too.", "The shares of the highest filled and the lowest empty state are means over any states that are degenerate with them. Those within 0.3 eV can differ, since a flatter band nearby can outweigh that state.", "The rest of the states lies in shells that aren't named, such as most elements' outer s, or in no orbital, as between the atoms. Most metals' empty p shells aren't projected on, so their neighbours' counts and shares take in part of that weight.", "The empty d shell of Sr is projected on for the shares, and not for the counts.", "The d shell of Sr is wide enough to take in part of the neighbours' states, so its weight in the filled states can be too high.", "These states are calculated without spin–orbit coupling, which would split Os 5d.", "The remaining notes are on the crystal's structure and ground state.", "With spin–orbit coupling a gap in r²SCAN is usually too narrow, so it needn't be nearer the real one than the gap without.", "The magnetic orders were compared without spin–orbit coupling, which is strong on Os, and can change which is lowest.", "r²SCAN can choose the wrong magnetic order, or give one to a crystal that really has none."], "caution": "The crystal's structure or ground state is in some doubt; see the notes after the results.", "values": {"filled_shells": {"K 3p": {"electrons_per_atom": 6.0, "centre_eV": -13.28, "lower_mark_eV": -13.4, "upper_mark_eV": -13.2}, "Os 5d": {"electrons_per_atom": 5.3, "centre_eV": -4.22, "lower_mark_eV": -6.7, "upper_mark_eV": -0.1}, "O 2p": {"electrons_per_atom": 5.1, "centre_eV": -3.08, "lower_mark_eV": -5.7, "upper_mark_eV": -1.2}}, "shares_within_0.3_eV_of_the_valence_band_top_percent": {"O 2p": 48, "Os 5d": 45, "Sr 4d": 5, "the rest": 3}, "shares_within_0.3_eV_of_the_conduction_band_bottom_percent": {"Os 5d": 61, "O 2p": 29, "Sr 4d": 6, "the rest": 4}, "shares_of_the_highest_filled_state_percent": {"O 2p": 47, "Os 5d": 46, "Sr 4d": 4, "the rest": 3}, "shares_of_the_lowest_empty_state_percent": {"Os 5d": 58, "O 2p": 29, "Sr 4d": 8, "the rest": 4}}, "structure": {"cell": {"a": 3.871, "b": 6.14, "c": 11.485}, "sites": [["K", "2a", 0, 0, 0], ["Sr", "4j", 0.5, 0, 0.2779], ["Os", "2c", 0.5, 0.5, 0], ["O", "2d", 0.5, 0, 0.5], ["O", "8l", 0, 0.2184, 0.3724]], "relaxed_in": "r²SCAN", "starting_structure": "a calculated one from the Alexandria database"}, "ground_state": {"method": "r²SCAN", "program": "our DFT code", "energy_above_hull_meV_per_atom": 0, "magnetic_order": "antiferromagnetic"}, "notes_on_the_results": {"notes": ["The highest energy at which K 3p holds most of the states is −13.12 eV, and the next band begins 4.15 eV above that.", "The remaining notes are on the crystal's structure and ground state.", "Without a U, the gap in r²SCAN of a compound with moments on an open d shell can be several times too narrow."]}, "run_times": {"this_property": ["Our DFT code, r²SCAN single point with density of states, 2 runs (18 atoms, 100 k-points, 900-point k-mesh for the density of states, spin-polarised): 39 to 46 s each on 16 vCPUs.", "Of these, the runs added for the analysis of the shells (methods run: r²SCAN) used 10 vCPU-minutes.", "Of these, the runs added for the analysis of the band edges (methods run: r²SCAN) used 12 vCPU-minutes.", "A calculation may also rest on runs that weren't added for it."]}}